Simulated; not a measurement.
{"formula": "KSbF6", "space_group": "Ia-3", "property": "elastic stiffness", "method": {"name": "r²SCAN, from the stresses under strains of about 1% with the atoms relaxed, at 0 K", "program": "dft", "known_error": "In our tests of r²SCAN on semiconductors and insulators without moments, the bulk modulus was typically 6% from the measured one (167 crystals), and the shear modulus 4%, mostly too high (57)."}, "notes": ["The constants are the independent ones, in Voigt's notation.", "The first three moduli are a polycrystal's, as Hill's means of Reuss's and Voigt's bounds, and they give the sound speeds and the Debye temperature. The hydrostatic bulk modulus is a single crystal's, in the limit of zero pressure. The minimum conductivity is Cahill's estimate of what vibrations alone would carry in the same solid fully disordered, at high temperature, and isn't the crystal's.", "An elastically stable crystal can still have unstable vibrations.", "The values leave out spin–orbit coupling.", "The remaining notes are on the crystal's structure and ground state.", "The gap of a halide in r²SCAN is typically 25 to 35% too narrow, by our tests."], "structure": {"cell": {"a": 10.147}, "sites": [["K", "8a", 0, 0, 0], ["Sb", "8b", 0.25, 0.25, 0.25], ["F", "48e", 0.109, 0.1426, 0.3088]], "relaxed_in": "r²SCAN", "starting_structure": "a calculated one from the Materials Project"}, "values": {"bulk_modulus_GPa": 19.8, "shear_modulus_GPa": 8.7, "young_modulus_GPa": 22.9, "poisson_ratio": 0.31, "elastically_stable": true, "elastic_constants_GPa": {"C11": 27.8, "C12": 15.9, "C44": 11.3}, "density_g_per_cm3": 3.49, "hydrostatic_bulk_modulus_GPa": 19.8, "bulk_modulus_bounds_GPa": [19.8, 19.8], "shear_modulus_bounds_GPa": [8.3, 9.2], "universal_anisotropy_index": 0.51, "bulk_over_shear_modulus": 2.27, "young_moduli_along_x_y_z_GPa": [16.2, 16.2, 16.2], "linear_compressibilities_along_x_y_z_per_TPa": [16.8, 16.8, 16.8], "longitudinal_sound_speed_km_per_s": 3.0, "transverse_sound_speed_km_per_s": 1.58, "mean_sound_speed_km_per_s": 1.77, "debye_temperature_K": 207, "minimum_lattice_thermal_conductivity_W_per_m_K": 0.53}, "measured": ["Measured: density 3.457 g/cm³ (cubic)."], "ground_state": {"method": "r²SCAN", "program": "dft", "energy_above_hull_meV_per_atom": 0, "magnetic_order": "none"}, "run_times": {"this_property": ["r²SCAN relaxation in a fixed cell for the elastic constants, 3 runs (32 atoms, 32 k-points, 4 steps): 11 to 22 s each on 16 vCPUs (AMD EPYC), summing to 51 s."]}}